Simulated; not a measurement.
{"formula": "C16H12Br2F2S2", "space_group": "P-1", "property": "spin–orbit splittings at the band edges", "method": {"name": "r²SCAN with spin–orbit coupling", "program": "dft", "known_error": "In our tests on 11 semiconductors with no atom heavier than tellurium, r²SCAN's split-off energies were typically 5% under the measured ones (in Carrier and Wei, arXiv:cond-mat/0403409), while its gaps are usually too narrow, and its spin splittings have had only one test against measurement (Sakano et al., arXiv:1205.3005)."}, "notes": ["The bands, and so the gap, were made self-consistent with spin–orbit coupling, with no atom moved.", "The crystal has an inversion, which with time reversal keeps every level twofold, so no band's spins are split.", "Coordinates of k are in the reciprocal axes of the conventional cell.", "The remaining notes are on the crystal's structure and ground state.", "In a crystal of molecules, the gap in r²SCAN+rVV10 was typically 35 to 45% narrower than by G₀W₀ in our tests."], "values": {"r²SCAN_gap_without_the_coupling_eV": 3.18, "r²SCAN_gap_with_the_coupling_eV": 3.18, "valence_top_at": "near k = (0.24, 0.06, 0.61)", "conduction_bottom_at": "zone-boundary point k = (0, 0, 0.5)", "valence_spin_splitting_meV": 0, "valence_spin_splitting_coefficient_α_eV_Å": 0, "conduction_spin_splitting_meV": 0, "conduction_spin_splitting_coefficient_α_eV_Å": 0}, "structure": {"cell": {"a": 6.839, "b": 9.651, "c": 12.692, "alpha": 71.04, "beta": 73.9, "gamma": 76.92}, "sites": [["C", "2i", 0.0093, 0.0645, 0.2128], ["C", "2i", 0.0356, 0.9233, 0.6764], ["C", "2i", 0.0697, 0.8158, 0.8682], ["C", "2i", 0.0808, 0.5073, 0.3265], ["C", "2i", 0.1419, 0.793, 0.6536], ["C", "2i", 0.1458, 0.9335, 0.1781], ["C", "2i", 0.1724, 0.6842, 0.8457], ["C", "2i", 0.207, 0.6691, 0.7362], ["C", "2i", 0.2245, 0.3786, 0.291], ["C", "2i", 0.295, 0.5246, 0.7098], ["C", "2i", 0.2755, 0.3739, 0.1781], ["C", "2i", 0.3052, 0.2558, 0.3699], ["C", "2i", 0.3849, 0.2477, 0.1484], ["C", "2i", 0.4081, 0.1276, 0.3412], ["C", "2i", 0.4441, 0.1187, 0.2296], ["C", "2i", 0.4681, 0.0265, 0.796], ["H", "2i", 0.0231, -0.0123, 0.3902], ["H", "2i", -0.0021, 0.4695, 0.4151], ["H", "2i", 0.0568, 0.8453, 0.1923], ["H", "2i", 0.1662, 0.5925, 0.3234], ["H", "2i", 0.2212, 0.5922, 0.914], ["H", "2i", 0.2144, 0.9651, 0.0868], ["H", "2i", 0.2185, 0.4686, 0.1146], ["H", "2i", 0.3578, 0.5395, 0.6186], ["H", "2i", 0.346, 0.0853, 0.7506], ["H", "2i", 0.4166, 0.4646, 0.7554], ["H", "2i", 0.4051, 0.013, 0.887], ["H", "2i", 0.4568, 0.0305, 0.406], ["S", "2i", 0.1074, 0.3956, 0.7598], ["S", "2i", 0.3473, 0.8421, 0.2566], ["Br", "2i", 0.2717, 0.2632, 0.5225], ["Br", "2i", 0.4471, 0.2555, 0.9906], ["F", "2i", 0.0394, 0.8279, 0.9749], ["F", "2i", 0.1737, 0.7833, 0.5459]], "relaxed_in": "r²SCAN+rVV10", "starting_structure": "a measured one from the Crystallography Open Database"}, "ground_state": {"method": "r²SCAN+rVV10", "program": "dft", "energy_above_hull_meV_per_atom": 193, "magnetic_order": "none"}, "notes_on_the_results": {"notes": ["Without the coupling, neither edge is a threefold level that lies clear of the other bands, so no split-off energy is given.", "The remaining notes are on the crystal's structure and ground state.", "Its volume ends 5% smaller than in the measured structure from which it began. The calculation leaves out thermal and zero-point expansion."]}, "run_times": {"this_property": ["r²SCAN single point, 2 runs (68 atoms): 14 s (18 k-points) and 44 s (64 k-points) on 16 vCPUs (Intel Xeon).", "r²SCAN single point with band energies, 3 runs (68 atoms, 18 k-points): from 39 s (bands at 45 k-points) to 54 s (bands at 39 k-points) on 16 vCPUs (Intel Xeon), summing to 2.2 min.", "r²SCAN+SOC single point with band energies (68 atoms, 18 k-points, with a search for the band edges over many further k-points): 53 s on 16 vCPUs (Intel Xeon).", "Together these used 65 vCPU-minutes."]}}